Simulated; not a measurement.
{"formula": "AlO(OH)", "space_group": "Pnma", "property": "the elastic constants, and the bulk, shear and Young's moduli", "method": {"name": "small strains, starting from the crystal as relaxed in BLYP", "program": "our DFT code", "run_in": "BLYP", "as_run": ["Our DFT code strained the relaxed crystal, in BLYP."], "in_general": "The cell is strained slightly along each independent direction, its atoms are relaxed, and the elastic constants are read from the stresses, in the ground state's own method and magnetic order. The moduli are Hill's means for a dense polycrystal at 0 K. They say how a perfect crystal gives at first, and nothing of when it yields or breaks. Our DFT code, VASP or ABINIT gives the forces and stresses, and our own scripts fit the constants to them. Outside our DFT code they also relax the atoms, and they correct VASP's stress for its cutoff."}, "notes": ["Our DFT code strained the relaxed crystal, in BLYP."], "values": {"bulk_modulus_in_GPa": 130, "shear_modulus_in_GPa": 103, "Young's_modulus_in_GPa": 244}, "structure": {"cell": {"a": 9.592, "b": 2.894, "c": 4.497}, "sites": [["Al", "4c", 0.1458, 0.25, 0.0476], ["O", "4c", 0.3011, 0.25, 0.7883], ["O", "4c", 0.4455, 0.25, 0.308], ["H", "4c", 0.413, 0.25, 0.0977]], "relaxed_in": "BLYP", "starting_structure": "a measured one from the Crystallography Open Database"}, "notes_on_the_results": {"notes": ["Elastic constants in GPa (atoms relaxed under strains of about 1%, x along a and y in the plane of a and b): C₁₁ = 271, C₁₂ = 90.2, C₁₃ = 52.8, C₂₂ = 350, C₂₃ = 37.6, C₃₃ = 219, C₄₄ = 88.9, C₅₅ = 99.5, C₆₆ = 111.", "A polycrystal, by Hill's mean: bulk modulus 130 GPa, shear modulus 103 GPa, Young's modulus 244 GPa, Poisson's ratio 0.19."]}, "run_times": {"this_calculation": ["Our DFT code, BLYP relaxation in a fixed cell for the elastic constants, 6 runs (16 atoms, 160 k-points): from 5 s to 19 s (both of those: 5 steps) on 16 vCPUs (AMD EPYC), summing to 50 s.", "Our DFT code, BLYP relaxation in a fixed cell for the elastic constants (16 atoms, 160 k-points, 2 steps): 7 s on 4 vCPUs (AMD EPYC).", "Together these used 14 vCPU-minutes."]}}